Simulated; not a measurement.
{"film": "amorphous In–Ga–Zn oxide (In:Ga:Zn = 2:1:2)", "defect": "a proton", "series": "Protons in whole cells of amorphous In–Ga–Zn oxides, from film to film", "method": "Plane-wave PAW DFT in our DFT code, at the one k-point (¼, ¼, ¼) and at the film's own fixed lattice. r²SCAN found the structures, with the middle of a smooth cutoff at 330 eV in the searches and then at 540 eV. HSE06, DD-PBE0 and HISS are single points at those structures, at 510 eV. DD-PBE0 has 1/ε∞ = 0.265 of exact exchange, by the film's calculated ε∞, and HISS is a double range-separated hybrid. An even number of electrons was relaxed without spin, and then tested for a lower magnetic state in r²SCAN, but not in the hybrids. \"HSE06, relaxed\" has each structure converged again in HSE06. The search alone was at the k-point (½, ½, ½). A site is named by the metals about its O in the perfect film. The proton was relaxed from three starts on every O, and from more on the lower ones, with no anneal of the film. The hydride was relaxed in holes throughout the cell, and again about the lowest. A minimum or a hop wasn't kept if its atoms that move over 0.5 Å are 20 or more, and form a chain across the cell, and so join their own images. A glass can relax for good when it's disturbed. So at low or limiting minima the defect was undone and the film relaxed, and any gain of over 0.05 eV was added back there, and at each minimum that is nearer to that film than to the first. That test can miss a gain, so a low site may still owe some of its depth to one. It can also find a gain that a form hadn't taken, which puts that form too high. At −1, H was also searched throughout the cell as a hydroxyl beside two electrons that metals trap, mostly by drawing two metals together as the O between them made way. That search was at (¼, ¼, ¼), and passed over any form whose undoing left the glass itself lower. Each such form has its own correction for images. It had no hops, so how fast it arises is unknown. The table's energies are r²SCAN single points at 540 eV on the search's structures. An O's lowest minimum may also be one that the search for hops came upon, and the low sites were searched hardest. The cell's lowest were relaxed again at 540 eV. A linear fit of ours, of the hybrids' energies to interatomic distances, then picked any further minima of charge +1 that a hybrid might put under the lowest, and up to three of those were converged too. One was passed over if it lay in another relaxed film, or if its own or a neighbour's undoing showed a gain in r²SCAN, or by that fit one of over half its depth in a hybrid. No value is the fit's. A formation energy has the Fermi level at the same method's conduction edge, with the atoms at rest, counts O from ½O₂ and H from ½H₂, and has Kumagai and Oba's correction for a charge's images, as the mean over the cell's converged structures at that charge. The level is the Fermi level at which the lowest forms that were found at the two charges tie, wherever they lie in the cell. It's counted from that edge, so one in the gap is negative. Lengths, charges and harmonic wavenumbers are r²SCAN's. In, Ga and Zn count as bonded to O within 2.65, 2.35 and 2.5 Å, and to H within 2.45, 2.2 and 2.25. A bond to O is broken or made if it passes that by 0.15 Å on both sides.", "film's_making": "The film is modelled by 7 cubic, periodic and stoichiometric cells of 161 atoms, with no surface and no hydrogen of their own. A learned potential cooled each from a melt, at 10 K/ps from 1,900 to 700 K, at no pressure. 1 more of this film's cells was dropped for beginning to crystallise. r²SCAN relaxed the cells to zero pressure, though a cube keeps a shear stress of about 1 GPa, and aged them: it put a vacancy (neutral, and +2) or a proton at each O, or a hydride beside each metal atom, relaxed, undid that and relaxed again, and kept any form that was over 0.04 eV lower with no O–O or metal–metal bond. A wider search can still find lower ones. A sputtered or ALD film isn't made so, and its structure may differ.", "known_errors": "In six cells of different compositions, r²SCAN's search for the proton went on with more starts at every O and about 70% more hops, which lowered the lowest site in one, by 0.06 eV. An anneal by a learned potential, of 32 ps at up to 900 K, then led to a deeper site in two, by 0.12 and 0.18 eV (9 and 15% of the long-range barrier), or in all six, by up to 0.5, if changes that span the cell count. None of those cells was of lowered density. Some of a site's depth in a hybrid may be a gain of the film's that r²SCAN lacks. The remaining tests were of defects at single sites in such films. Forms in five compositions were relaxed again in cells eight times as large, in r²SCAN at the lower cutoff and with no new search. Some bare vacancies then gave their electrons to the band, and fell by 0.4 to 1.5 eV (30% of r²SCAN's gap or more), so the small cell can hold forms that a film wouldn't. They were all three neutral ones whose filled level lay within 0.3 eV of the conduction edge, three of 13 from there to 0.7, and seven of nine at +1 within 0.6, but none of 13 deeper forms. With electrons kept at the defect, 39 levels moved by 0.05 eV (root mean square; 4% of that gap), and 81 formation energies by 0.06, but 20 others, in which more than five atoms move over 0.5 Å, by 0.18 (15%). At the same structures, 16 r²SCAN levels differed in VASP by 0.04 eV, and 40 formation energies by 0.07 (root mean squares; 3 and 5% of the gap). From each method's conduction edge, 29 levels lay on average 0.57 eV higher in r²SCAN than in the RPA with G₀W₀'s edge, and 0.40 higher in HSE06 (19 and 14% of G₀W₀'s gap). DD-PBE0's and HISS's differed from the RPA's by 2 and 5% of it (root mean squares), though their gaps are 17% wider. Those tests were made before the hydroxyl was searched at −1. With about twice the starts its energy stayed within 0.05 eV at 17 of 24 sites, fell at six, by up to 0.3 eV (about 25% of r²SCAN's gap), and rose at one, by 0.4. A site then also starts from the whole cell's other minima, which lowered about one in eight, by a median of 0.3 eV and up to 1.2. Others may be missed by as much. In cells eight times as large, 20 forms with two electrons trapped beside one H were relaxed again too. Five of the nine whose filled level lay over r²SCAN's conduction edge or within 0.3 eV of it gave them to the band, but none of 11 deeper ones. With their electrons kept, their levels moved by 0.05 eV (root mean square; 3% of r²SCAN's gap). With the hydroxyl, 13 r²SCAN levels differed in VASP by 0.02 eV (2% of the gap), and 11 lay on average 0.57 eV over the RPA's, HSE06's 0.36 over, DD-PBE0's 0.04 under and HISS's 0.06 over (19, 12, 1 and 2% of G₀W₀'s gap). The correction for images puts its whole charge at the H, which by a model of two point charges lowers its level by about 0.02 eV.", "lab_check": "We found no measured thermodynamic level or formation energy of this defect in an amorphous film, so those and their trends with composition are unchecked. r²SCAN and HSE06 make H a shallow donor in crystalline ZnO, In₂O₃ and β-Ga₂O₃, as H or muonium is observed to be, while DD-PBE0 and HISS put its (+1/−1) level 0.3 eV under β-Ga₂O₃'s conduction edge. In dense amorphous InGaZnO₄ each method makes the lowest H⁺ stabler than the lowest H⁻ up to the conduction edge, in all eight cells, and in HSE06 no neutral atom was stable at any of 58 sites, as measured carriers and muons imply. A hydroxyl beside two trapped electrons, which was searched after that check, is stabler than the cell's lowest H⁺ at the edge in one of them in DD-PBE0 and HISS, and in none in r²SCAN or HSE06. With no bar set, H⁻'s filled level there (at the 50 or so sites where it stood out from the valence band) was on average 27% shallower in HSE06 than a measured state that grows with H but may be OH's, and 3 to 6% deeper in HISS and DD-PBE0. Five of hydrogen's harmonic wavenumbers in crystalline ZnO and In₂O₃ were 5.3% from measured ones in r²SCAN (root mean square, with the stretches' anharmonicity taken out), which just misses our bar of 5%. HSE06's gap of amorphous InGaZnO₄ is 21% under measured ones, and DD-PBE0's and HISS's are 8 to 9% over.", "cell": {"name": "cell 6", "atoms": "In28 Ga14 Zn28 O91", "side_Å": 12.82, "film's_density_g/cm³": 6.03, "defects_per_cm³": "5e+20"}, "table_in_r²SCAN": {"columns": "the O and its metals; and at its lowest minimum, H's distances to that O and to the next in Å, the furthest move of an atom of the film in Å, and the energy. Energies are in eV, over the table's lowest.", "rows": ["70 In2Zn2 1.069 1.41 0.7 1.17", "71 InGaZn 0.982 2.11 1.3 0.66", "72 In3Zn 0.971 2.14 0.6 1.36", "73 Ga2Zn 1.033 1.55 0.5 0.95", "74 InGaZn 0.973 2.27 0.6 0.39", "75 GaZn2 0.970 2.44 1.1 0.85", "76 In2GaZn 0.974 2.17 0.6 0.74", "77 InGa2 1.001 1.89 0.4 1.33", "78 InZn3 0.968 3.08 1.1 0.65", "79 In2Zn 0.987 1.78 1.8 0.38", "80 In2Zn 0.989 1.67 0.9 0.00", "81 In3Zn 0.976 2.16 1.2 1.61", "82 InGaZn 0.991 1.84 0.6 0.30", "83 Ga2Zn2 0.972 2.23 0.3 1.12", "84 In2Zn2 0.981 1.98 1.3 0.72", "85 InGaZn 1.003 1.64 1.1 0.62", "86 In3Ga 1.044 1.53 1.0 1.10", "87 In3Zn 0.979 2.07 0.6 1.75", "88 In2GaZn 0.979 1.88 0.4 2.11", "89 In2Zn2 0.977 2.19 0.8 1.22", "90 In2Ga 0.969 2.32 0.6 1.29", "91 InGaZn2 0.996 1.86 0.5 1.54", "92 InGaZn2 0.968 2.27 1.8 0.59", "93 In2Zn 1.017 1.57 1.0 0.48", "94 In3 0.964 2.58 0.7 0.56", "95 In3Ga 0.999 1.72 1.1 0.83", "96 Zn4 0.992 1.88 1.3 0.79", "97 InGa2 0.981 1.91 1.1 0.76", "98 In2Zn 0.980 2.21 0.6 0.78", "99 InZn2 0.982 1.96 0.4 0.24", "100 InZn3 0.988 1.81 1.1 0.75", "101 InGaZn2 1.051 1.49 1.4 0.47", "102 InZn3 1.078 1.39 0.9 1.21", "103 In3Zn 0.973 2.09 0.9 1.04", "104 In3 0.985 2.04 0.7 0.73", "105 InGa2 0.971 2.12 0.7 1.32", "106 In2Zn2 0.971 2.19 1.8 0.67", "107 In2Zn2 0.979 1.93 0.4 0.85", "108 In2Zn 0.970 2.50 0.6 0.82", "109 Ga2Zn 1.002 1.82 0.6 0.96", "110 GaZn3 0.992 1.67 0.8 1.36", "111 InGaZn 0.969 2.75 0.8 0.58", "112 InGaZn2 1.082 1.32 1.0 0.94", "113 Ga2Zn2 1.010 1.68 1.1 1.23", "114 In3Zn 0.975 2.15 0.6 0.83", "115 In2Zn 0.968 2.56 0.8 0.21", "116 GaZn2 1.013 1.64 1.2 0.55", "117 In2Zn 0.998 1.61 0.3 0.34", "118 InZn2 1.016 1.66 0.5 0.65", "119 InGaZn 1.008 1.71 0.6 0.46", "120 In3Zn 0.982 2.02 0.9 1.59", "121 In2Ga 0.982 2.07 0.4 1.45", "122 In2Ga 0.969 2.55 1.1 0.71", "123 In2Ga 0.982 1.88 1.0 0.64", "124 InGaZn2 0.983 1.88 0.8 0.80", "125 In3Zn 0.986 1.86 0.7 1.88", "126 InGaZn2 0.973 2.35 0.5 1.55", "127 InGa2 1.019 1.68 0.6 0.64", "128 GaZn2 0.983 1.88 0.5 0.38", "129 In2Zn 1.002 1.77 1.2 0.72", "130 In2Ga 1.034 1.62 0.9 0.79", "131 In2Ga2 0.976 2.38 1.0 0.87", "132 In4 1.034 1.45 0.7 1.40", "133 In3Zn 0.972 2.32 0.5 0.30", "134 In3Zn 0.971 2.74 1.4 0.85", "135 In2Zn 0.984 1.79 0.6 0.33", "136 InZn3 1.011 1.63 1.4 0.34", "137 In2Ga2 0.983 1.68 0.5 1.41", "138 In3Zn 1.013 1.60 0.6 0.60", "139 In2GaZn 0.974 2.47 1.4 0.45", "140 In3Zn 1.003 1.57 0.3 1.45", "141 GaZn3 0.996 1.70 1.1 0.61", "142 In2GaZn 1.002 1.65 1.0 0.52", "143 In3Zn 0.974 2.08 1.4 0.96", "144 InGaZn2 0.988 1.74 0.6 1.16", "145 InGaZn2 0.990 1.76 0.6 1.30", "146 In3Zn 0.996 1.74 1.0 0.84", "147 Ga2Zn 1.003 1.74 1.0 1.13", "148 GaZn2 1.005 1.66 0.2 0.82", "149 In2Zn 0.968 2.67 0.6 0.43", "150 InGaZn2 0.978 1.91 0.5 0.73", "151 InGaZn 0.976 2.05 0.3 1.09", "152 In3Zn 0.970 2.45 1.3 0.34", "153 InGaZn2 0.980 2.10 0.6 1.23", "154 InGaZn2 0.979 1.94 0.6 1.52", "155 InGaZn2 0.979 2.06 0.7 1.29", "156 InGaZn 0.973 2.39 0.4 0.87", "157 In3Zn 0.971 2.01 0.7 0.59", "158 GaZn2 0.994 1.74 1.2 1.01", "159 In2GaZn 0.979 2.01 1.1 0.43", "160 In2Zn2 0.979 2.21 0.6 1.62"], "mean_eV": 0.88, "standard_deviation_eV": 0.42, "mean_by_metals_eV": {"In2Zn": "0.45 at 10 sites", "InGaZn": "0.62 at 8 sites", "GaZn2": "0.72 at 5 sites", "InZn3": "0.74 at 4 sites", "In2GaZn": "0.85 at 5 sites", "In2Ga": "0.97 at 5 sites", "InGa2": "1.01 at 4 sites", "Ga2Zn": "1.02 at 3 sites", "In2Zn2": "1.04 at 6 sites", "In3Zn": "1.07 at 15 sites", "InGaZn2": "1.09 at 12 sites"}}, "cell's_gap_eV": {"r²SCAN": 1.3, "HSE06": 2.38, "DD-PBE0": 3.22, "HISS": 3.32, "HSE06, relaxed": 2.44}, "lowest_at_charge_+1": [{"site": "O 80 (In2Zn)", "its_metals_in_the_perfect_film_(and_how_many_O_each_has)": "Zn at 1.98 Å (4 O), In at 2.13 Å (6 O), In at 2.14 Å (5 O)", "hydrogen_is": "a hydroxyl", "hydrogen": [{"nearest_O_Å": 0.989, "next_O_Å": 1.67, "between_those_O_Å": 2.66, "nearest_O's_metals": "Zn at 2.02 Å (4 O), In at 2.18 Å (6 O), In at 2.61 Å (5 O)", "Bader_charge_e": 0.59}], "H's_wavenumbers_cm⁻¹": [3208, 1095, 1028], "film's_change": {"furthest_move": "In by 0.90 Å", "move_over_0.5_Å": "1 In", "bonds_broken": "1 In–O", "bonds_made": "2 In–O"}, "atoms_within_3.5_Å_xyz": "H 0.00 0.00 0.00; O -0.87 -0.04 -0.48; O 1.49 -0.10 0.75; Zn -0.23 0.28 -2.36; In -1.41 -2.15 -0.39; Zn 0.82 -1.39 2.10; O -1.07 -1.77 1.68; In 2.17 -1.51 -0.73; In -2.06 0.09 1.84; O 0.42 -2.41 -1.31; In 2.24 1.79 0.68; O 1.84 -0.10 -2.43; O -1.59 2.08 1.64; O -0.65 2.19 -2.11; In -1.06 3.09 -0.10", "formation_energy_eV": {"r²SCAN": -1.37, "HSE06": -1.19, "DD-PBE0": -0.84, "HISS": -0.89}, "notes": ["Converging it again in HSE06 moved an atom by 0.6 Å, to another structure, so that has no value."]}, {"site": "O 80 (In2Zn)", "its_metals_in_the_perfect_film_(and_how_many_O_each_has)": "Zn at 1.98 Å (4 O), In at 2.13 Å (6 O), In at 2.14 Å (5 O)", "hydrogen_is": "a hydroxyl", "hydrogen": [{"nearest_O_Å": 1.0, "next_O_Å": 1.6, "between_those_O_Å": 2.6, "nearest_O's_metals": "Zn at 2.08 Å (4 O), In at 2.30 Å (5 O), In at 2.33 Å (6 O)", "Bader_charge_e": 0.6}], "H's_wavenumbers_cm⁻¹": [2988, 1202, 1058], "film's_change": {"furthest_move": "O by 0.28 Å"}, "atoms_within_3.5_Å_xyz": "H 0.00 0.00 0.00; O -0.88 0.11 -0.47; O 1.43 -0.17 0.71; Zn -0.28 0.18 -2.46; Zn 0.76 -1.44 2.07; In -1.15 2.37 -0.19; In -1.58 -2.10 -0.39; O -1.13 -1.80 1.65; O 0.20 -2.29 -1.40; In 2.06 -1.62 -0.78; In 2.17 1.72 0.71; In -2.18 -0.03 2.00; O 1.76 -0.14 -2.46; O -1.70 1.95 1.74; O -0.77 2.11 -2.27; O 0.86 3.20 -0.08", "formation_energy_eV": {"r²SCAN": -1.36, "HSE06": -1.17, "DD-PBE0": -0.81, "HISS": -0.82, "HSE06, relaxed": -1.13}}], "lowest_H⁻_at_charge_−1,_from_170_starts": [{"hydrogen_is": "H on metal", "hydrogen": [{"nearest_O_Å": 2.508, "its_metals": "Zn at 1.67 Å (4 O), In at 1.96 Å (4 O)", "Bader_charge_e": -0.47}], "H's_wavenumbers_cm⁻¹": [1515, 887, 716], "film's_change": {"furthest_move": "O by 0.73 Å", "move_over_0.5_Å": "2 O", "bonds_broken": "1 Zn–O", "bonds_made": "1 In–O and 1 Zn–O"}, "atoms_within_3.5_Å_xyz": "H 0.00 0.00 0.00; Zn -1.35 -0.10 0.98; In 1.41 -1.35 -0.20; Zn -0.67 -0.11 -2.18; Zn 1.32 1.75 -0.84; O -2.28 -0.12 -1.04; O 2.53 0.28 -0.59; O 0.52 2.45 0.91; O 0.43 -1.79 -2.04; O 0.65 -2.22 1.53; O -0.58 0.32 2.87; O 0.30 1.58 -2.50; O -2.73 1.37 1.14; O -2.47 -1.71 1.32; Ga -2.82 1.71 -0.81", "formation_energy_eV": {"r²SCAN": 1.05, "HSE06": 0.95, "DD-PBE0": 0.59, "HISS": 0.66, "HSE06, relaxed": 0.92}}, {"hydrogen_is": "H on metal", "hydrogen": [{"nearest_O_Å": 2.486, "its_metals": "Zn at 1.68 Å (4 O), In at 1.96 Å (4 O)", "Bader_charge_e": -0.47}], "H's_wavenumbers_cm⁻¹": [1510, 878, 729], "film's_change": {"furthest_move": "O by 0.72 Å", "move_over_0.5_Å": "2 O", "bonds_broken": "1 Zn–O", "bonds_made": "1 Zn–O"}, "atoms_within_3.5_Å_xyz": "H 0.00 0.00 0.00; Zn -1.37 -0.10 0.96; In 1.43 -1.33 -0.18; Zn -0.65 -0.10 -2.15; Zn 1.37 1.78 -0.89; O -2.27 -0.10 -1.01; O 2.53 0.35 -0.38; O 0.57 2.51 0.82; O 0.46 -1.78 -2.02; O 0.70 -2.17 1.58; O -0.57 0.31 2.82; O 0.32 1.58 -2.51; O -2.73 1.39 1.17; O -2.46 -1.71 1.34; In 1.24 1.62 2.67; Ga -2.78 1.74 -0.78", "formation_energy_eV": {"r²SCAN": 1.05, "HSE06": 0.92, "DD-PBE0": 0.55, "HISS": 0.57, "HSE06, relaxed": 0.89}}], "level_(+1/−1)_with_H⁻_alone_at_−1,_from_the_conduction_edge_eV": {"r²SCAN": 1.21, "HSE06": 1.05, "DD-PBE0": 0.69, "HISS": 0.73}, "methods_agree_on_its_sign": true, "lowest_hydroxyls_beside_two_trapped_electrons_at_charge_−1,_from_392_starts": [{"hydrogen_is": "a hydroxyl", "hydrogen": [{"nearest_O_Å": 0.992, "next_O_Å": 1.73, "between_those_O_Å": 2.7, "nearest_O's_metals": "Zn at 1.92 Å (4 O), In at 2.45 Å (4 O), In at 2.60 Å (6 O)", "Bader_charge_e": 0.62}], "trapped_electrons": {"of_the_highest_filled_level": "In with 4 O has 22% (and gains 0.60 e), In with 4 O has 15% (and gains 0.43 e)", "closest_of_those_metals": "In–In at 2.87 Å, against 3.66 in the perfect film"}, "H's_wavenumbers_cm⁻¹": [3182, 1075, 887], "film's_change": {"furthest_move": "O by 1.46 Å", "move_over_0.5_Å": "1 O", "bonds_broken": "1 In–O"}, "atoms_within_3.5_Å_xyz": "H 0.00 0.00 0.00; O 0.92 0.33 0.17; O -1.45 -0.58 -0.74; Zn 1.74 -0.17 1.83; In -0.82 -0.38 -2.70; O 1.09 0.74 -2.55; In 2.52 -0.57 -1.46; In 1.28 2.51 -1.20; O -2.51 1.54 1.05; Zn -3.02 0.74 -0.69; O -0.84 2.76 -1.37; In -2.10 -2.54 -0.60; O 1.66 -2.44 -1.69; O 0.67 0.75 3.30; In -1.25 3.16 0.64", "formation_energy_eV": {"r²SCAN": 0.05, "HSE06": -0.24, "DD-PBE0": -0.59, "HISS": -0.48, "HSE06, relaxed": -0.26}}], "that_level_with_the_lower_of_H⁻_and_a_hydroxyl_beside_two_trapped_electrons_eV": {"r²SCAN": 0.71, "HSE06": 0.48, "DD-PBE0": 0.13, "HISS": 0.2}, "methods_agree_on_that_one's_sign": true, "notes": ["The defect was undone at 40 minima of charge +1, and the film gained under 0.05 eV at each."], "run_times": ["rough r²SCAN relaxations of a search, in our DFT code, 179 runs (161 to 162 atoms): 89 to 2,838 s each on 4 vCPUs (AMD EPYC, Intel Xeon).", "r²SCAN single points at the search's sites, with the search for lower states, in our DFT code, 4 runs (162 atoms): 68 to 110 s each on one H200.", "r²SCAN relaxation and single point, in our DFT code, 10 runs (161 to 162 atoms): 11 to 20 s each on one H200.", "single points in HSE06, DD-PBE0, HISS, with the search for lower states, in our DFT code, 18 runs (161 to 162 atoms): 38 to 87 s each on one H200.", "HSE06 relaxation and single point, in our DFT code, 10 runs (161 to 162 atoms): 20 to 30 s each on one H200.", "rough r²SCAN relaxations of a search, in our DFT code (161 atoms): 39 s on 8 vCPUs (AMD EPYC).", "single points in r²SCAN, HSE06, DD-PBE0, HISS, with the search for lower states, in our DFT code (161 atoms): 153 s on one H200.", "single points in HSE06, with the search for lower states, in our DFT code (161 atoms): 38 s on one H200.", "the whole cell's rough r²SCAN force constants, by finite differences, in our DFT code, 15 runs (162 atoms): 117 to 137 s each on one H200.", "r²SCAN saddle search and single point, in our DFT code, 8 runs (162 atoms): 14 to 29 s each on one H200.", "HSE06 saddle search and single point, in our DFT code, 8 runs (162 atoms): 27 to 34 s each on one H200.", "the molecule H₂ in each method, in our DFT code (2 atoms): 104 s on one H200.", "r²SCAN saddle search and single point, in our DFT code, 6 runs (162 atoms): 268 to 398 s each on 8 vCPUs (Intel Xeon).", "single points in HSE06, DD-PBE0, HISS, with the search for lower states, in our DFT code, 7 runs (162 atoms): 38 to 52 s each on one H100.", "HSE06 saddle search and single point, in our DFT code, 6 runs (162 atoms): 29 to 39 s each on one H100.", "the whole cell's rough r²SCAN force constants, by finite differences, in our DFT code, 6 runs (162 atoms): 124 to 164 s each on one H100.", "r²SCAN force constants by finite differences, in our DFT code, 9 runs (162 atoms): 14 to 20 s each on one H200.", "r²SCAN relaxation and single point, in our DFT code (162 atoms): 428 s on 8 vCPUs (Intel Xeon).", "HSE06 relaxation and single point, in our DFT code (162 atoms): 27 s on one H100.", "r²SCAN force constants by finite differences, in our DFT code (162 atoms): 989 s on 8 vCPUs (Intel Xeon)."]}